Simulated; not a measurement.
{"reaction": "[Al(H₂O)₆]³⁺ + C₆H₅O⁻ ⇌ [Al(C₆H₅O)(H₂O)₅]²⁺ + H₂O", "what": "Binding of C₆H₅O⁻, to give Al(III) with 1 × phenolate, at a net charge of +2", "ligand": {"name": "phenolate", "as_a_neutral_molecule": "C₆H₆O", "SMILES_without_its_movable_protons,_and_with_its_donors_numbered": "[O-:1]c1ccccc1"}, "about": "An equilibrium in water at 25 °C and infinite dilution, of the sort that decides what wet etches, cleans and polishes dissolve and keep in solution. A complex here has one central atom, and is given in its lowest form found, with whatever number of bound waters that has. Ions and ligands are crossed to fill series, so many of these species would really precipitate, polymerise or react further, or form too slowly to be seen, and none of that is considered.", "series": ["Binding of C₆H₅O⁻, to give M(III) with 1 × phenolate, at a net charge of +2", "Binding of L, with a charge of −1, to give Al(III) with 1 × L, at a net charge of +2", "Binding of C₆H₅O⁻, to give Al(III) with n × phenolate, at a net charge of +3 − n"], "method": {"solvent": "There are two models of the water, both inside a continuum. The fuller one gives each solute 12 explicit outer waters, beyond any that are bound to its centre. The other has no outer waters. The continuum has no hydrogen bonds, and hydrates small or highly charged ions too weakly, so without outer waters a reaction that neutralises charge is often too favourable by many powers of ten.", "structures": "The learned potential OrbMol-v2, with a cheap continuum and corrections from DFT, searched the number of bound waters, the donors, the protons' places, the shape and the conformation. The lowest forms were then relaxed in B3LYP-D4 by PySCF, in C-PCM water with SMD's radii, with def2-SVP on H to F, def2-TZVP on heavier atoms (less the main groups' f functions), and diffuse functions on N, chalcogens and halogens. They were ranked by their free energy in ωB97M-V, the main method, less 8 kJ/mol for each bound water, which is our estimate of its gain from outer waters. The lowest was given outer waters, as were any close second and any likely form with one or two more bound waters, which may last only among outer ones. The lowest of those was then taken, by that method and the potential's vibrations, or by DFT's own where those were in doubt. It's used in every method. The model with no outer waters uses the form from which that cluster was begun, which needn't be its own lowest. Except under its clusters, a species is described below as it is with no outer waters.", "outer_waters": "The learned potential searched about 250 arrangements of the outer waters on that form, and B3LYP-D4 relaxed the whole of the likeliest cluster in which the solute keeps its protons and ligands. Its vibrations are from one-sided differences of DFT's forces, less the potential's estimate of their anharmonic error. A solute X has the chemical potential of X(H₂O)₁₂, less that of (H₂O)₁₂ at a twelfth of the liquid's concentration. One minimum so stands for the liquid's many arrangements. Bound waters may come off as it relaxes, which leaves more than 12 outer ones, and those further ones are subtracted at water's own chemical potential. The solute's conformation isn't searched again among the waters, so it may keep an inner hydrogen bond that they would really open. A free ligand, or an ion with only water's ligands, usually has the mean of two or three independent searches. Any CCSD(T) value with outer waters is ωB97M-V's, plus what CCSD(T) changes in the reaction without them, in which each proton is for this counted as H₃O⁺ less H₂O. There is none if a species has another form among the waters.", "free_energies": "All methods share the terms for nuclear motion: a rigid rotor with B3LYP-D4's unscaled harmonic vibrations, from differences of its forces, with Grimme's free-rotor entropy for modes under about 100 cm⁻¹. Small imaginary wavenumbers, which waters' nearly free turns often give, count as real. The terms include the spin's multiplicity and the symmetry number, which for a complex and its clusters is that of its donors on the nearest ideal polyhedron, halved if it's chiral and its ligand isn't. A linear complex has the whole molecule's, if that is larger. Other forms, conformers and orbital degeneracy aren't counted. Solutes are at 1 mol/L, and water is the pure liquid.", "energies": "Final energies are single points by PySCF, in the def2-TZVPD basis with density fitting, in SMD's continuum of water at 25 °C, with SMD18's radii for Br and I and at least 2 Å for each metal. Elements past Kr have def2's scalar-relativistic core potentials, and there is no other relativity, no spin–orbit coupling and no counterpoise correction. The second continuum is C-PCM, with 1.2 times the van der Waals radii (1.32 Å for H, and at least 2.4 Å for metals) and no surface tensions. The values in a vacuum are on the same structures. There most ions with two or more negative charges don't bind their last electrons, which only the basis holds in. CCSD(T) is a composite estimate of its basis limit in a vacuum, with ωB97M-V's solvation energy added: Hartree–Fock in quadruple zeta, MP2's correlation extrapolated from triple and quadruple zeta (both by PySCF), and Psi4's DLPNO-CCSD(T) less its local MP2 in triple zeta, with its normal cut-offs, but for a tight one on pairs and looser ones on triples. The bases are jun-cc-pV(n+d)Z for H, B to F and Al to Cl, cc-pwCVnZ for the d block, and aug-cc-pwCVnZ less its highest diffuse shell for the heavier p block, with core potentials from Cu on. The d block's outer cores and the heavier p block's d shells are correlated, and other cores are frozen. On 14 small reactions of ours, the local approximation was 0.014 eV (0.6% of their mean size) from canonical CCSD(T) on average, and at most 0.04 eV (3%), and bound every complex a little too weakly.", "water": "With outer waters, a water molecule's chemical potential is the step from (H₂O)₁₂ to (H₂O)₁₃, by the means of about 16 searches of each. Without them, it's that of one molecule in the continuum, at 55.34 mol/L.", "properties": "Charges, spins and Wiberg's bond orders are of ωB97M-V's orbitals in SMD, in intrinsic atomic orbitals that are built on the free atoms' Hartree–Fock orbitals. The frontier levels are that calculation's too, where the lowest empty one is often a diffuse state, and the dipole is about the centre of mass.", "tests": "Of 464 species that were searched again with twice the starts, 13 came out over 14 kJ/mol lower with outer waters, which is 2.5 powers of ten in a constant, and 13 as much higher. The largest fall was 25 kJ/mol. Of 925 searches of outer waters on ions that had several, 1 ended over 25 kJ/mol above their middle one, or the lower of two. Such a stray is left out, but wouldn't be noticed in a complex with a ligand, which nearly always has only one. In 189 reactions with no outer waters, ωB97M-V/def2-QZVPPD was 2.9 kJ/mol from the main method on average (4.2% of their free energies' mean size). In 189 reactions with no outer waters, ωB97M-V by Psi4 was 0.9 kJ/mol from the main method on average (1.3% of their free energies' mean size).", "runs": "The runs below include those on rival forms, whose warnings needn't apply to the forms that are used."}, "results": [{"model": "with 12 outer waters", "equation": "[Al(H₂O)₆]³⁺ + C₆H₅O⁻ ⇌ [Al(C₆H₅O)(H₂O)₅]²⁺ + H₂O", "known_error": "Against 553 binding constants that were measured, or follow from measured constants, ωB97M-V's values with 12 outer waters were 2.5 powers of ten off on average (50% of their mean size), with a mean error of +1.8. The other methods' average misses were: PBE0-D3(BJ) 3.3, r²SCAN-D4 2.9, CCSD(T) 2.5 (on 131). Between like-charged cases that differ only in the ion or the ligand, the 2741 changes were off by 67% of their measured mean size, and 92% of the 1754 of a power of ten or more had the right sign. Within one oxidation state, the 2708 changes were off by 67% of their measured mean size, and 92% of the 1736 of a power of ten or more had the right sign. The check of ωB97M-V, whose marks were 2 powers of ten, 50% and 85%, was missed. For the 270 with a ligand that we class, like this one, as binding by one donor, the mean error was +0.3, with a standard deviation of 1.9. For the 51 with this case's charges, the mean error was +0.3, with a standard deviation of 2.1. For the 10 with this ion, the mean error was +3.8, with a standard deviation of 4.7. Too few have this ligand to give an error for those.", "scatter": "Independent searches of one solute's outer waters scatter by about 6 kJ/mol, which here is a standard deviation of about 1.3 in the value.", "log₁₀ K of binding": {"ωB97M-V": 4.1, "PBE0-D3(BJ)": 4.3, "r²SCAN-D4": 2.5, "CCSD(T)": 4.0}, "agreement": "The 4 methods agree in sign, and span 1.8, or 44% of ωB97M-V's value. They share the structures and the model of the water, whose errors aren't in that spread."}, {"model": "with no outer waters", "equation": "[Al(H₂O)₆]³⁺ + C₆H₅O⁻ ⇌ [Al(C₆H₅O)(H₂O)₅]²⁺ + H₂O", "known_error": "Against 553 binding constants that were measured, or follow from measured constants, ωB97M-V's values with no outer waters were 9.3 powers of ten off on average (185% of their mean size), with a mean error of +9.3. The other methods' average misses were: PBE0-D3(BJ) 10.0, r²SCAN-D4 10.1, LC-ωPBE-D3(BJ) 10.4, CCSD(T) 9.1 (on 188). Between like-charged cases that differ only in the ion or the ligand, the 2741 changes were off by 121% of their measured mean size, and 93% of the 1754 of a power of ten or more had the right sign. Within one oxidation state, the 2708 changes were off by 120% of their measured mean size, and 93% of the 1736 of a power of ten or more had the right sign. The check of ωB97M-V, whose marks were 2 powers of ten, 50% and 85%, was missed. For the 270 with a ligand that we class, like this one, as binding by one donor, the mean error was +6.9, with a standard deviation of 5.1. For the 51 with this case's charges, the mean error was +10.5, with a standard deviation of 5.4. For the 10 with this ion, the mean error was +20.4, with a standard deviation of 11.9. Too few have this ligand to give an error for those.", "log₁₀ K of binding": {"ωB97M-V": 16.7, "PBE0-D3(BJ)": 16.3, "r²SCAN-D4": 15.5, "LC-ωPBE-D3(BJ)": 17.0, "CCSD(T)": 16.7}, "agreement": "The 5 methods agree in sign, and span 1.5, or 9% of ωB97M-V's value. They share the structures and the model of the water, whose errors aren't in that spread.", "in_another_continuum": {"ωB97M-V in C-PCM": 23.9}}], "free_energy's_parts_kJ_per_mol": {"ωB97M-V energy in a vacuum": -1368.2, "ωB97M-V SMD solvation": 1258.7, "B3LYP-D4 nuclear motion, with spin and symmetry": 14.0, "total with no outer waters": -95.5, "ωB97M-V change to the model with outer waters": 72.1, "total with 12 outer waters": -23.4}, "species": [{"species": "[Al(H₂O)₆]³⁺", "spin": "singlet", "coordination_number": 6, "shape": "octahedral", "bonds_to_the_centre": [{"donor": "H₂O", "B3LYP-D4_lengths_Å": [1.901, 1.901, 1.902, 1.902, 1.902, 1.903], "ωB97M-V_bond_orders": [0.38, 0.38, 0.38, 0.38, 0.37, 0.38]}], "ωB97M-V_charges_e": {"Al": 1.6, "H₂O, on average": 0.23}, "most_positive_proton": {"on": "O", "ωB97M-V_charge_e": 0.462, "B3LYP-D4_bond_length_Å": 0.973}, "ωB97M-V_levels_eV": {"highest filled": -13.354, "lowest empty": 0.156}, "ωB97M-V_dipole_D": 2.11, "ωB97M-V_SMD_solvation_energy_kJ_per_mol": -1971.8, "CCSD_T1_diagnostic": 0.008, "B3LYP-D4_zero_point_energy_kJ_per_mol": 400.5, "B3LYP-D4_symmetric_stretch_of_the_bonds_to_the_centre_cm⁻¹": 475, "symmetry_number": 24, "searched": {"relaxations by the learned potential": 264, "constitutions ranked by DFT": 7, "forms that DFT began to relax": 2}, "its_clusters_with_outer_waters": [{"hydrogen_bonds_given_to_the_outer_waters": 12, "hydrogen_bonds_taken_from_them": 1, "ωB97M-V_charge_on_them_e": 1.05, "B3LYP-D4_bonds_to_the_centre_Å": {"H₂O": [1.897, 1.899, 1.904, 1.906, 1.91, 1.936]}, "ωB97M-V_chemical_potential_less_that_with_no_outer_waters_kJ_per_mol": -100.9}, {"hydrogen_bonds_given_to_the_outer_waters": 12, "hydrogen_bonds_taken_from_them": 1, "ωB97M-V_charge_on_them_e": 1.06, "B3LYP-D4_bonds_to_the_centre_Å": {"H₂O": [1.897, 1.903, 1.908, 1.912, 1.913, 1.917]}, "ωB97M-V_chemical_potential_less_that_with_no_outer_waters_kJ_per_mol": -102.1}, {"hydrogen_bonds_given_to_the_outer_waters": 12, "hydrogen_bonds_taken_from_them": 1, "ωB97M-V_charge_on_them_e": 1.04, "B3LYP-D4_bonds_to_the_centre_Å": {"H₂O": [1.903, 1.906, 1.907, 1.907, 1.916, 1.925]}, "ωB97M-V_chemical_potential_less_that_with_no_outer_waters_kJ_per_mol": -100.4}]}, {"species": "C₆H₅O⁻", "spin": "singlet", "ωB97M-V_most_negative_donor's_charge_e": -0.88, "ωB97M-V_levels_eV": {"highest filled": -7.288, "lowest empty": 1.332}, "ωB97M-V_dipole_D": 8.32, "ωB97M-V_SMD_solvation_energy_kJ_per_mol": -264.6, "CCSD_T1_diagnostic": 0.0149, "B3LYP-D4_zero_point_energy_kJ_per_mol": 240.1, "symmetry_number": 2, "searched": {"relaxations by the learned potential": 132, "constitutions ranked by DFT": 1, "forms that DFT began to relax": 1}, "its_clusters_with_outer_waters": [{"hydrogen_bonds_given_to_the_outer_waters": 0, "hydrogen_bonds_taken_from_them": 4, "ωB97M-V_charge_on_them_e": -0.35, "ωB97M-V_chemical_potential_less_that_with_no_outer_waters_kJ_per_mol": -30.9}, {"hydrogen_bonds_given_to_the_outer_waters": 0, "hydrogen_bonds_taken_from_them": 4, "ωB97M-V_charge_on_them_e": -0.33, "ωB97M-V_chemical_potential_less_that_with_no_outer_waters_kJ_per_mol": -22.3}, {"hydrogen_bonds_given_to_the_outer_waters": 0, "hydrogen_bonds_taken_from_them": 4, "ωB97M-V_charge_on_them_e": -0.34, "ωB97M-V_chemical_potential_less_that_with_no_outer_waters_kJ_per_mol": -21.6}]}, {"species": "[Al(C₆H₅O)(H₂O)₅]²⁺", "spin": "singlet", "coordination_number": 6, "shape": "octahedral", "opposite_each_other": ["H₂O and H₂O", "H₂O and H₂O", "H₂O and phenolic O of C₆H₅O"], "bonds_to_the_centre": [{"donor": "phenolic O of C₆H₅O", "B3LYP-D4_lengths_Å": [1.773], "ωB97M-V_bond_orders": [0.54]}, {"donor": "H₂O", "B3LYP-D4_lengths_Å": [1.93, 1.934, 1.939, 1.941, 1.951], "ωB97M-V_bond_orders": [0.36, 0.36, 0.36, 0.36, 0.34]}], "ωB97M-V_charges_e": {"Al": 1.53, "C₆H₅O": -0.63, "H₂O, on average": 0.22}, "most_positive_proton": {"on": "O", "ωB97M-V_charge_e": 0.456, "B3LYP-D4_bond_length_Å": 0.973}, "ωB97M-V_levels_eV": {"highest filled": -8.557, "lowest empty": 0.337}, "ωB97M-V_dipole_D": 22.23, "ωB97M-V_SMD_solvation_energy_kJ_per_mol": -947.0, "CCSD_T1_diagnostic": 0.0099, "B3LYP-D4_zero_point_energy_kJ_per_mol": 582.3, "symmetry_number": 4, "searched": {"relaxations by the learned potential": 176, "constitutions ranked by DFT": 7, "forms that DFT began to relax": 7}, "B3LYP-D4_harmonic_wavenumbers_cm⁻¹": "11i 47 60 115 135 141 154 158 170 188 204 209 214 229 242 255 270 303 318 335 363 372 387 404 429 431 445 462 496 506 512 542 628 656 694 698 715 724 732 756 791 845 887 925 998 1006 1020 1038 1082 1148 1160 1302 1304 1353 1474 1514 1583 1591 1594 1599 1603 1624 1644 3170 3175 3184 3191 3198 3721 3726 3730 3730 3736 3794 3796 3797 3799 3806", "B3LYP-D4_atoms_Å": "Al 0.000 0.000 0.000; O 0.611 -0.026 1.664; C 1.824 -0.345 2.158; C 2.134 -1.676 2.499; C 3.392 -1.995 3.017; C 4.361 -1.002 3.204; C 4.055 0.323 2.871; C 2.799 0.653 2.353; H 1.375 -2.449 2.356; H 3.617 -3.033 3.278; H 5.344 -1.257 3.608; H 4.799 1.110 3.017; H 2.553 1.688 2.098; O -1.740 -0.560 0.619; O 0.372 -1.863 -0.443; O 1.720 0.390 -0.806; O -0.476 1.877 0.145; O -0.739 0.118 -1.783; H 1.291 -2.169 -0.352; H -2.554 -0.293 0.159; H -0.412 2.485 -0.612; H -1.492 0.699 -1.986; H 2.432 0.784 -0.272; H -1.915 -0.519 1.575; H -0.190 -2.542 -0.032; H -0.854 -0.698 -2.300; H -0.103 2.339 0.915; H 1.765 0.789 -1.691", "its_clusters_with_outer_waters": [{"hydrogen_bonds_given_to_the_outer_waters": 8, "hydrogen_bonds_taken_from_them": 1, "ωB97M-V_charge_on_them_e": 0.67, "B3LYP-D4_bonds_to_the_centre_Å": {"phenolic O of C₆H₅O": [1.83], "H₂O": [1.889, 1.914, 1.924, 1.934, 1.958]}, "ωB97M-V_chemical_potential_less_that_with_no_outer_waters_kJ_per_mol": -63.0}], "the_first_cluster's_B3LYP-D4_atoms_Å": "Al 0.000 0.000 0.000; O 0.953 -0.278 1.537; C 2.246 -0.572 1.756; C 2.588 -1.770 2.416; C 3.928 -2.094 2.647; C 4.952 -1.236 2.228; C 4.617 -0.039 1.586; C 3.280 0.299 1.354; H 1.786 -2.434 2.748; H 4.173 -3.029 3.160; H 5.999 -1.494 2.406; H 5.405 0.647 1.264; H 3.022 1.245 0.872; O -1.585 0.026 1.071; O -0.307 -1.910 -0.304; O 1.509 -0.218 -1.189; O 0.300 1.899 0.077; O -1.073 0.312 -1.523; H 0.507 -2.500 -0.300; H -2.501 0.202 0.713; H 0.272 2.434 -0.756; H -1.573 1.159 -1.654; H 2.406 -0.154 -0.824; H -1.524 0.320 2.008; H -0.953 -2.319 0.293; H -1.471 -0.381 -2.118; H -0.170 2.430 0.793; H 1.501 0.275 -2.067; O -4.040 0.485 0.174; H -4.734 -0.051 0.587; H -4.177 0.418 -0.809; O -4.238 0.476 -2.530; H -3.639 -0.200 -2.917; H -5.105 0.394 -2.991; O -3.372 3.100 0.586; H -3.769 2.196 0.583; H -4.102 3.713 0.762; O 1.344 1.101 -3.456; H 0.939 1.950 -3.146; H 2.183 1.342 -3.879; O -0.577 0.869 3.447; H -0.644 0.425 4.305; H 0.154 0.423 2.950; O 0.103 3.212 -2.299; H -0.876 3.132 -2.378; H 0.317 4.151 -2.409; O -0.979 3.214 1.963; H -1.891 3.191 1.590; H -0.954 2.518 2.652; O 1.859 -3.430 -0.242; H 2.396 -3.304 -1.041; H 2.394 -3.049 0.478; O -2.190 -1.244 -3.339; H -1.563 -0.993 -4.069; H -2.166 -2.211 -3.272; O -2.521 2.547 -2.011; H -2.830 2.874 -1.135; H -3.246 1.967 -2.342; O -0.417 -0.273 -5.120; H 0.236 0.210 -4.559; H 0.108 -0.910 -5.628; O -6.685 0.343 -3.799; H -6.885 -0.531 -4.170; H -7.417 0.519 -3.187"}], "run_times": ["a search by a learned potential (OrbMol-v2, with a cheap continuum), with single points by B3LYP-D4 in C-PCM water in PySCF, 3 runs (3 to 22 atoms): 18 to 154 s each on 8 vCPUs (AMD EPYC, Intel Xeon).", "relaxation of the likeliest forms by B3LYP-D4 in C-PCM water, in PySCF, 2 runs (19 to 28 atoms): 181 to 1,280 s each on 8 vCPUs (AMD EPYC).", "a search by a learned potential (OrbMol-v2, with a cheap continuum), with single points and forces by B3LYP-D4 in C-PCM water in PySCF, 2 runs (22 to 31 atoms): 209 to 505 s each on 8 vCPUs (AMD EPYC).", "relaxation of the likeliest forms by B3LYP-D4 in C-PCM water, in PySCF, 2 runs (3 to 12 atoms): 17 to 44 s each on 4 vCPUs (AMD EPYC).", "vibrations by B3LYP-D4 in C-PCM water, in PySCF, 2 runs (3 to 12 atoms): 5 to 182 s each on 4 vCPUs (AMD EPYC).", "def2-TZVPD single points in PySCF, in four functionals in SMD water, and in ωB97M-V also in C-PCM and a vacuum, 7 runs (3 to 28 atoms): 11 to 1,386 s each on 4 vCPUs (AMD EPYC).", "vibrations by B3LYP-D4 in C-PCM water, in PySCF, 2 runs (19 to 28 atoms): 289 to 1,222 s each on 16 vCPUs (AMD EPYC, Intel Xeon).", "a search of outer waters by a learned potential (OrbMol-v2, with a cheap continuum), 7 runs (48 to 64 atoms): 811 to 1,942 s each on 32 vCPUs (AMD EPYC).", "relaxation with outer waters by B3LYP-D4 in C-PCM water, in PySCF, 7 runs (48 to 64 atoms): 527 to 1,426 s each on 16 vCPUs (AMD EPYC, Intel Xeon).", "vibrations with outer waters by B3LYP-D4 in C-PCM water, in PySCF, 12 runs (48 to 64 atoms): 1,519 to 2,623 s each on 32 vCPUs (AMD EPYC, Intel Xeon).", "def2-TZVPD single points in PySCF, in three functionals in SMD water, 6 runs (48 to 55 atoms): 652 to 2,255 s each on 16 vCPUs (AMD EPYC, Intel Xeon).", "def2-TZVPD single points in PySCF, in three functionals in SMD water (64 atoms): 837 s on 32 vCPUs (AMD EPYC)."]}